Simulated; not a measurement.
{"material": "Ni₃Sb on N-terminated diamond(111)", "family": "contacts to diamond", "design": {"semiconductor": "diamond", "face": "(111)", "contact": "Ni3Sb", "termination": "N"}, "name": "Ni₃Sb on N-terminated diamond(111)", "semiconductor": "diamond", "semiconductor_face": "(111)", "contact": "Ni3Sb", "contact_structure": "relaxed from COD 1537947", "contact_space_group": "Pmmn", "spin": "none, so any magnetic order is left out", "terminating_element": "N", "segregated_element": null, "method": "Periodic cells of alternating semiconductor and contact, each with two interfaces and its own orientation of the contact, which takes the strain. The learned potential PET-MAD chose each cell's endings and arrangement. Our DFT code then relaxed all but the semiconductor's middle in r²SCAN (PAW, 480 eV). A barrier joins r²SCAN's Fermi level to the bulk's HSE06 band edges through the electrostatic potential in that middle, with spin–orbit coupling in the valence edge. It and the interface energy are means of the cell's two interfaces. The interface energy is against the bulk semiconductor and the strained contact, whose strain energy is the learned potential's, at the chemical potentials given, which are in the middle of any range that is left free, and against the pure element for any added atoms. That with no reservoir has each cell at the potentials that favour it least, of those that the two crystals allow. A relaxation has settled once its forces are under 0.12 eV/Å and the next step promises under 0.03 eV, or once they are under 0.35 eV/Å and two steps have gained under 0.03 eV.", "check_against_measurements": {"summary": "This method failed its comparison with measurements on such contacts. Against published hole barriers of 38 contacts on bare or terminated diamond, it was 0.62 eV off (root mean square), and 0.31 eV too high on average. The difference between two contacts or terminations was 0.66 eV off, which ties with the 0.67 eV of predicting none. Compounds and interface energies are unchecked. That comparison came before terminated faces were made to keep their order, and a rerun of most of those cases was no better. The calculated gap is 5.30 eV, against a measured 5.47 (as quoted by Baumann and Nemanich, Journal of Applied Physics 83, 2072, 1998). So these values are this method's, and aren't known to be a real contact's.", "properties": {}}, "notes": ["every interface is clean and at 0 K; the search lets the outer 3 to 4 Å of each crystal mix, which for a reactive metal can take up most or all of the contact, as that may be only 11 Å thick", "the search is short and can miss the lowest arrangement, and the barriers have no image lowering or band bending", "the k-mesh is shifted to leave out the zone's centre, so states at a band's very edge aren't sampled; a negative barrier means that the Fermi level lies in the band, and its size is rough", "VASP supplied the band edges' small steps from the k-mesh to the true extrema, and the spin–orbit shift", "each face has one terminating atom for each of its outer atoms, and the search favoured arrangements that keep that layer on it under the contact"], "electron_barrier_eV": 1.43, "hole_barrier_eV": 3.86, "hse06_band_gap_eV": 5.3, "interface_energy_J_per_m2": 3.43, "interface_energy_with_no_reservoir_J_per_m2": 3.55, "values_are": "means over the cells", "cells_without_a_result": 0, "barrier_standard_error_eV": 0.12, "barrier_standard_error_is": "from the 0.17 eV by which such a contact's cells usually scatter", "chemical_potentials_against_the_elements_eV": {"C": 0.0, "Ni": -0.07, "Sb": -0.2}, "cells": [{"contact_face": "(001)", "contact_strains_percent": [2.7, -4.5], "area_angstrom2": 22.0, "formula": "C72N8Ni18Sb8", "electron_barrier_eV": 1.35, "hole_barrier_eV": 3.94, "interface_energy_J_per_m2": 3.36, "k_mesh": [6, 6, 1], "largest_force_eV_per_angstrom": 0.101, "relaxation_settled": true, "thickest_mixed_layer_angstrom": 0.0, "contact_atoms": 26, "contact_atoms_over_3.6_angstrom_from_the_semiconductors": 26, "structure_from_the_learned_potential": {"lattice_angstrom": [[0.0, 4.361, 0.0], [-5.035, 0.0, 0.0], [-2.509, -1.569, 40.119]], "species": ["Ni", "Ni", "Sb", "Ni", "Sb", "N", "N", "N", "N", "C", "C", "C", "C", "C", "C", "C", "C", "C", "C", "C", "C", "C", "C", "C", "C", "C", "C", "C", "C", "C", "C", "C", "C", "C", "C", "C", "C", "C", "C", "C", "C", "C", "C", "C", "C", "C", "C", "C", "C", "C", "C", "C", "C", "C", "C", "C", "C", "C", "C", "C", "C", "C", "C", "C", "C", "C", "C", "C", "C", "C", "C", "C", "C", "C", "C", "C", "C", "C", "C", "C", "C", "N", "N", "N", "N", "Sb", "Ni", "Sb", "Ni", "Ni", "Ni", "Ni", "Ni", "Sb", "Sb", "Ni", "Ni", "Ni", "Ni", "Ni", "Ni", "Sb", "Sb", "Ni", "Ni", "Ni"], "cartesian_positions_angstrom": [[-1.292, 2.447, -13.727], [-3.775, 2.448, -13.727], [-2.533, 4.628, -12.978], [-0.016, 4.627, -12.94], [-0.014, 2.447, -11.552], [-3.776, 2.187, -8.507], [-1.258, 2.176, -8.506], [-2.514, 0.001, -8.494], [-5.036, 0.0, -8.513], [-2.518, 1.453, -7.989], [-1.255, 3.633, -7.99], [-3.776, 3.641, -7.988], [-5.03, 1.451, -7.991], [-2.52, 1.455, -6.419], [-1.261, 3.632, -6.42], [-3.774, 3.636, -6.42], [0.001, 1.453, -6.422], [-2.517, 4.362, -5.906], [-1.258, 2.178, -5.906], [-0.001, 4.359, -5.91], [-3.779, 2.182, -5.906], [-1.259, 2.178, -4.366], [-2.52, 4.361, -4.365], [-3.777, 2.182, -4.364], [-5.035, -0.0, -4.367], [-3.777, 0.728, -3.851], [-0.002, 2.907, -3.852], [-1.259, 0.725, -3.852], [-2.516, 2.906, -3.853], [-3.777, 0.727, -2.313], [0.0, 2.907, -2.313], [-1.259, 0.727, -2.313], [-2.518, 2.907, -2.313], [-2.518, 1.454, -1.799], [-3.777, 3.634, -1.799], [0.0, 1.454, -1.799], [-1.259, 3.634, -1.799], [-2.518, 1.454, -0.257], [-3.777, 3.634, -0.257], [0.0, 1.454, -0.257], [-1.259, 3.634, -0.257], [-1.259, 2.18, 0.257], [-2.518, 4.361, 0.257], [-3.777, 2.18, 0.257], [0.0, 4.361, 0.257], [-1.259, 2.18, 1.799], [-2.518, 4.361, 1.799], [-3.777, 2.18, 1.799], [0.0, 4.361, 1.799], [0.0, 2.907, 2.313], [-1.259, 0.727, 2.313], [-2.518, 2.907, 2.313], [-3.777, 0.727, 2.313], [-0.001, 2.907, 3.851], [-1.258, 0.727, 3.85], [-2.52, 2.904, 3.851], [-3.778, 0.727, 3.851], [-2.518, 1.451, 4.365], [-3.777, 3.634, 4.363], [-5.036, 1.454, 4.364], [-1.262, 3.634, 4.362], [-2.516, 1.452, 5.907], [-5.033, 1.452, 5.906], [-3.775, 3.632, 5.904], [-1.259, 3.631, 5.904], [-1.257, 2.178, 6.419], [-5.034, 4.358, 6.417], [-2.518, -0.002, 6.418], [-3.774, 2.179, 6.421], [-0.001, 4.36, 7.96], [-1.256, 2.178, 7.961], [-2.517, -0.002, 7.96], [-3.777, 2.176, 7.964], [-3.776, 0.723, 8.477], [-2.516, 2.905, 8.472], [0.001, 2.908, 8.472], [-1.259, 0.726, 8.474], [-2.515, 2.898, 10.012], [0.001, 2.907, 10.008], [-3.775, 0.72, 10.016], [-1.258, 0.73, 10.013], [-3.774, 3.626, 10.523], [-2.52, 1.448, 10.522], [-1.258, 3.634, 10.517], [0.004, 1.455, 10.518], [-0.005, 3.059, 13.641], [-0.007, 0.878, 15.032], [-2.525, 0.883, 15.054], [-3.766, 3.061, 15.81], [-1.284, 3.06, 15.811], [-3.778, 0.879, 17.328], [-1.273, 0.879, 17.328], [-2.525, 3.059, 18.016], [-0.007, 3.06, 18.044], [-2.526, 0.879, 19.637], [-0.008, 0.88, 19.642], [-3.777, 3.06, 20.329], [-1.273, 3.059, 20.33], [-3.79, 0.878, 21.873], [-1.26, 0.878, 21.872], [-2.525, 3.058, 22.558], [-0.007, 3.059, 22.565], [-2.524, 0.877, 24.159], [-0.007, 0.878, 24.182], [-3.788, 3.058, 24.873], [-1.261, 3.058, 24.874]]}, "structure_relaxed_in_r2scan": {"lattice_angstrom": [[0.0, 4.361, 0.0], [-5.035, 0.0, 0.0], [-2.518, -1.572, 41.348]], "species": ["Ni", "Ni", "Sb", "Ni", "Sb", "N", "N", "N", "N", "C", "C", "C", "C", "C", "C", "C", "C", "C", "C", "C", "C", "C", "C", "C", "C", "C", "C", "C", "C", "C", "C", "C", "C", "C", "C", "C", "C", "C", "C", "C", "C", "C", "C", "C", "C", "C", "C", "C", "C", "C", "C", "C", "C", "C", "C", "C", "C", "C", "C", "C", "C", "C", "C", "C", "C", "C", "C", "C", "C", "C", "C", "C", "C", "C", "C", "C", "C", "C", "C", "C", "C", "N", "N", "N", "N", "Sb", "Ni", "Sb", "Ni", "Ni", "Ni", "Ni", "Ni", "Sb", "Sb", "Ni", "Ni", "Ni", "Ni", "Ni", "Ni", "Sb", "Sb", "Ni", "Ni", "Ni"], "cartesian_positions_angstrom": [[-1.265, 2.473, -14.492], [-3.763, 2.473, -14.491], [-2.514, 4.654, -13.858], [0.004, 4.655, -13.666], [0.003, 2.475, -12.311], [-3.778, 2.181, -8.518], [-1.26, 2.182, -8.515], [-2.517, 0.002, -8.518], [-5.038, 0.0, -8.517], [-2.519, 1.455, -8.005], [-1.26, 3.635, -8.006], [-3.777, 3.636, -8.008], [-5.036, 1.454, -8.007], [-2.519, 1.455, -6.424], [-1.26, 3.635, -6.425], [-3.777, 3.635, -6.424], [-0.0, 1.455, -6.425], [-2.518, 4.362, -5.91], [-1.259, 2.182, -5.909], [-0.001, 4.362, -5.911], [-3.777, 2.181, -5.909], [-1.259, 2.18, -4.366], [-2.518, 4.362, -4.367], [-3.777, 2.181, -4.367], [-5.036, 0.002, -4.368], [-3.777, 0.728, -3.855], [0.0, 2.909, -3.854], [-1.259, 0.727, -3.854], [-2.519, 2.907, -3.854], [-3.777, 0.727, -2.313], [0.0, 2.907, -2.313], [-1.259, 0.727, -2.313], [-2.518, 2.907, -2.313], [-2.518, 1.454, -1.799], [-3.777, 3.634, -1.799], [0.0, 1.454, -1.799], [-1.259, 3.634, -1.799], [-2.518, 1.454, -0.257], [-3.777, 3.634, -0.257], [0.0, 1.454, -0.257], [-1.259, 3.634, -0.257], [-1.259, 2.18, 0.257], [-2.518, 4.361, 0.257], [-3.777, 2.18, 0.257], [0.0, 4.361, 0.257], [-1.259, 2.18, 1.799], [-2.518, 4.361, 1.799], [-3.777, 2.18, 1.799], [0.0, 4.361, 1.799], [0.0, 2.907, 2.313], [-1.259, 0.727, 2.313], [-2.518, 2.907, 2.313], [-3.777, 0.727, 2.313], [-0.0, 2.907, 3.853], [-1.26, 0.726, 3.853], [-2.519, 2.908, 3.854], [-3.776, 0.726, 3.854], [-2.518, 1.454, 4.366], [-3.778, 3.634, 4.367], [-5.036, 1.453, 4.365], [-1.259, 3.634, 4.365], [-2.516, 1.452, 5.907], [-5.035, 1.451, 5.906], [-3.776, 3.633, 5.907], [-1.258, 3.633, 5.907], [-1.258, 2.179, 6.422], [-5.035, 4.359, 6.423], [-2.517, -0.001, 6.422], [-3.775, 2.179, 6.421], [-0.0, 4.358, 7.965], [-1.257, 2.179, 7.964], [-2.517, -0.001, 7.964], [-3.776, 2.179, 7.964], [-3.777, 0.725, 8.474], [-2.516, 2.906, 8.475], [0.001, 2.905, 8.475], [-1.258, 0.725, 8.474], [-2.516, 2.905, 10.018], [0.0, 2.906, 10.017], [-3.776, 0.724, 10.018], [-1.259, 0.726, 10.016], [-3.775, 3.632, 10.517], [-2.517, 1.452, 10.52], [-1.258, 3.634, 10.517], [0.0, 1.451, 10.515], [0.004, 3.071, 14.054], [0.004, 0.892, 15.401], [-2.514, 0.893, 15.565], [-3.758, 3.074, 16.221], [-1.269, 3.074, 16.221], [-3.781, 0.896, 17.766], [-1.246, 0.896, 17.766], [-2.514, 3.076, 18.418], [0.004, 3.077, 18.485], [-2.514, 0.898, 20.064], [0.004, 0.899, 20.086], [-3.762, 3.079, 20.758], [-1.266, 3.079, 20.758], [-3.785, 0.9, 22.304], [-1.243, 0.9, 22.304], [-2.514, 3.081, 22.97], [0.004, 3.081, 23.0], [-2.514, 0.902, 24.579], [0.004, 0.902, 24.655], [-3.763, 3.082, 25.295], [-1.265, 3.082, 25.295]]}}, {"contact_face": "(010)", "contact_strains_percent": [-1.2, -2.7], "area_angstrom2": 54.9, "formula": "C160N20Ni44Sb18", "electron_barrier_eV": 1.52, "hole_barrier_eV": 3.78, "interface_energy_J_per_m2": 3.51, "k_mesh": [6, 2, 1], "largest_force_eV_per_angstrom": 0.274, "relaxation_settled": true, "thickest_mixed_layer_angstrom": 0.0, "contact_atoms": 62, "contact_atoms_over_3.6_angstrom_from_the_semiconductors": 62, "structure_from_the_learned_potential": {"lattice_angstrom": [[0.0, 4.361, 0.0], [-12.589, 0.0, 0.0], [4.175, -1.092, 36.654]], "species": ["Sb", "Ni", "Ni", "Ni", "Sb", "Sb", "Ni", "Ni", "Ni", "Ni", "Ni", "Ni", "Ni", "Sb", "Sb", "Sb", "N", "N", "N", "N", "N", "N", "N", "N", "N", "N", "C", "C", "C", "C", "C", "C", "C", "C", "C", "C", "C", "C", "C", "C", "C", "C", "C", "C", "C", "C", "C", "C", "C", "C", "C", "C", "C", "C", "C", "C", "C", "C", "C", "C", "C", "C", "C", "C", "C", "C", "C", "C", "C", "C", "C", "C", "C", "C", "C", "C", "C", "C", "C", "C", "C", "C", "C", "C", "C", "C", "C", "C", "C", "C", "C", "C", "C", "C", "C", "C", "C", "C", "C", "C", "C", "C", "C", "C", "C", "C", "C", "C", "C", "C", "C", "C", "C", "C", "C", "C", "C", "C", "C", "C", "C", "C", "C", "C", "C", "C", "C", "C", "C", "C", "C", "C", "C", "C", "C", "C", "C", "C", "C", "C", "C", "C", "C", "C", "C", "C", "C", "C", "C", "C", "C", "C", "C", "C", "C", "C", "C", "C", "C", "C", "C", "C", "C", "C", "C", "C", "C", "C", "C", "C", "C", "C", "C", "C", "C", "C", "C", "C", "C", "C", "C", "C", "C", "C", "C", "C", "N", "N", "N", "N", "N", "N", "N", "N", "N", "N", "Sb", "Sb", "Sb", "Ni", "Ni", "Ni", "Ni", "Ni", "Ni", "Ni", "Sb", "Sb", "Ni", "Ni", "Ni", "Sb", "Ni", "Ni", "Ni", "Ni", "Ni", "Ni", "Sb", "Sb", "Sb", "Ni", "Ni", "Ni", "Ni", "Ni", "Ni", "Ni", "Ni", "Ni", "Sb", "Sb", "Sb", "Ni", "Ni", "Ni", "Ni", "Ni", "Ni", "Ni", "Ni", "Ni"], "cartesian_positions_angstrom": [[-3.769, 0.89, -14.268], [-5.877, 3.681, -14.253], [-1.661, 3.683, -14.251], [-10.063, 3.732, -14.232], [-7.97, 0.975, -14.177], [-12.155, 0.979, -14.176], [-3.771, 3.02, -12.94], [-10.063, 1.607, -12.914], [-5.867, 1.533, -12.914], [-1.672, 1.534, -12.913], [-7.945, 3.151, -12.887], [-12.184, 3.154, -12.885], [-3.768, 0.849, -11.695], [-10.063, 3.767, -11.597], [-5.825, 3.67, -11.545], [-1.719, 3.669, -11.544], [-1.255, 0.715, -8.462], [-2.51, 2.898, -8.46], [-3.772, 0.725, -8.48], [-6.296, 0.731, -8.446], [-11.336, 0.723, -8.467], [-10.077, 2.914, -8.464], [-5.037, 2.909, -8.448], [-0.004, 2.901, -8.464], [-8.814, 0.734, -8.459], [-7.554, 2.917, -8.449], [-11.34, 3.636, -7.957], [-2.508, 1.445, -7.955], [-1.253, 3.629, -7.949], [-8.815, 3.643, -7.953], [-10.08, 1.452, -7.957], [-5.03, 1.452, -7.958], [-12.591, 1.45, -7.957], [-6.297, 3.64, -7.946], [-3.767, 3.633, -7.962], [-7.556, 1.461, -7.953], [-1.261, 3.634, -6.414], [-2.517, 1.452, -6.416], [-11.329, 3.634, -6.418], [-5.035, 1.455, -6.419], [-6.298, 3.636, -6.413], [0.0, 1.454, -6.418], [-10.069, 1.455, -6.414], [-8.814, 3.64, -6.415], [-3.781, 3.636, -6.42], [-7.557, 1.457, -6.415], [-3.776, 2.18, -5.911], [-6.296, 2.182, -5.909], [-5.04, 0.003, -5.908], [-2.521, -0.001, -5.908], [-11.331, 2.181, -5.904], [-7.555, 0.004, -5.905], [-1.257, 2.18, -5.91], [-0.0, 4.359, -5.908], [-10.075, 4.361, -5.904], [-8.813, 2.189, -5.905], [-3.776, 2.179, -4.368], [-6.297, 2.18, -4.365], [-5.037, 0.0, -4.364], [-7.558, 0.004, -4.364], [-1.262, 2.182, -4.37], [-2.514, -0.001, -4.365], [-11.329, 2.176, -4.362], [-10.07, 4.365, -4.364], [-8.812, 2.185, -4.364], [-12.588, 4.36, -4.365], [-3.774, 0.725, -3.854], [-5.035, 2.905, -3.856], [-1.257, 0.73, -3.853], [-2.519, 2.906, -3.852], [-11.33, 0.722, -3.85], [-0.001, 2.906, -3.855], [-8.814, 0.733, -3.851], [-10.072, 2.911, -3.853], [-6.297, 0.727, -3.853], [-7.552, 2.912, -3.853], [-3.777, 0.727, -2.313], [-5.036, 2.907, -2.313], [-1.259, 0.727, -2.313], [-2.518, 2.907, -2.313], [-11.33, 0.727, -2.313], [0.0, 2.907, -2.313], [-8.812, 0.727, -2.313], [-10.071, 2.907, -2.313], [-6.294, 0.727, -2.313], [-7.553, 2.907, -2.313], [-2.518, 1.454, -1.799], [-3.777, 3.634, -1.799], [0.0, 1.454, -1.799], [-1.259, 3.634, -1.799], [-10.071, 1.454, -1.799], [-11.33, 3.634, -1.799], [-7.553, 1.454, -1.799], [-8.812, 3.634, -1.799], [-5.036, 1.454, -1.799], [-6.294, 3.634, -1.799], [-2.518, 1.454, -0.257], [-3.777, 3.634, -0.257], [0.0, 1.454, -0.257], [-1.259, 3.634, -0.257], [-10.071, 1.454, -0.257], [-11.33, 3.634, -0.257], [-7.553, 1.454, -0.257], [-8.812, 3.634, -0.257], [-5.036, 1.454, -0.257], [-6.294, 3.634, -0.257], [-1.259, 2.18, 0.257], [-2.518, 4.361, 0.257], [-11.33, 2.18, 0.257], [0.0, 4.361, 0.257], [-8.812, 2.18, 0.257], [-10.071, 4.361, 0.257], [-6.294, 2.18, 0.257], [-7.553, 4.361, 0.257], [-3.777, 2.18, 0.257], [-5.036, 4.361, 0.257], [-1.259, 2.18, 1.799], [-2.518, 4.361, 1.799], [-11.33, 2.18, 1.799], [0.0, 4.361, 1.799], [-8.812, 2.18, 1.799], [-10.071, 4.361, 1.799], [-6.294, 2.18, 1.799], [-7.553, 4.361, 1.799], [-3.777, 2.18, 1.799], [-5.036, 4.361, 1.799], [0.0, 2.907, 2.313], [-1.259, 0.727, 2.313], [-10.071, 2.907, 2.313], [-11.33, 0.727, 2.313], [-7.553, 2.907, 2.313], [-8.812, 0.727, 2.313], [-5.036, 2.907, 2.313], [-6.294, 0.727, 2.313], [-2.518, 2.907, 2.313], [-3.777, 0.727, 2.313], [-0.001, 2.909, 3.852], [-1.265, 0.726, 3.855], [-10.077, 2.912, 3.852], [-11.334, 0.737, 3.854], [-7.558, 2.913, 3.855], [-8.815, 0.728, 3.853], [-5.04, 2.911, 3.852], [-6.3, 0.736, 3.853], [-2.521, 2.911, 3.853], [-3.778, 0.732, 3.853], [-7.56, 1.459, 4.366], [-5.038, 1.458, 4.363], [-6.297, 3.641, 4.363], [-11.334, 3.642, 4.364], [-8.819, 3.637, 4.366], [-3.78, 3.638, 4.364], [-2.519, 1.459, 4.365], [-12.596, 1.457, 4.365], [-10.072, 1.458, 4.363], [-1.26, 3.634, 4.366], [-7.554, 1.453, 5.909], [-2.523, 1.451, 5.907], [-0.004, 1.452, 5.908], [-8.819, 3.637, 5.907], [-11.336, 3.636, 5.907], [-5.035, 1.457, 5.905], [-3.78, 3.636, 5.908], [-6.3, 3.637, 5.906], [-1.264, 3.633, 5.91], [-10.073, 1.46, 5.908], [-10.077, 4.363, 6.418], [-7.56, 4.36, 6.412], [-11.334, 2.184, 6.42], [-12.594, 4.36, 6.416], [-8.812, 2.185, 6.417], [-1.264, 2.178, 6.417], [-6.295, 2.182, 6.418], [-3.777, 2.183, 6.419], [-5.04, 0.003, 6.416], [-2.523, -0.0, 6.418], [-7.555, 4.372, 7.947], [-0.014, 4.356, 7.952], [-10.078, 0.005, 7.959], [-1.268, 2.175, 7.956], [-8.814, 2.193, 7.957], [-5.036, 0.001, 7.957], [-11.34, 2.184, 7.964], [-6.296, 2.185, 7.958], [-2.518, 4.356, 7.955], [-3.776, 2.18, 7.961], [-7.555, 2.92, 8.456], [-5.036, 2.909, 8.464], [-8.819, 0.736, 8.459], [-12.603, 2.906, 8.464], [-2.52, 2.909, 8.469], [-6.298, 0.729, 8.46], [-1.266, 0.724, 8.464], [-11.343, 0.725, 8.464], [-3.774, 0.722, 8.474], [-10.079, 2.912, 8.476], [-8.031, 4.257, 11.584], [-12.14, 4.255, 11.586], [-3.79, 4.162, 11.64], [-10.084, 2.722, 11.756], [-5.911, 0.416, 12.931], [-1.672, 0.415, 12.933], [-7.99, 2.03, 12.962], [-12.181, 2.028, 12.962], [-3.792, 1.959, 12.963], [-10.085, 0.544, 12.988], [-5.885, 2.591, 14.223], [-1.698, 2.589, 14.224], [-3.792, 4.198, 14.277], [-7.978, 4.246, 14.298], [-12.192, 4.244, 14.298], [-10.085, 2.67, 14.321], [-3.793, 1.996, 15.648], [-7.971, 2.024, 15.662], [-12.199, 2.018, 15.661], [-5.882, 0.454, 15.64], [-10.083, 0.497, 15.671], [-1.704, 0.45, 15.64], [-3.793, 4.216, 16.998], [-7.976, 4.235, 17.007], [-12.19, 4.225, 17.0], [-5.882, 2.597, 16.974], [-10.082, 2.617, 17.011], [-1.702, 2.59, 16.97], [-5.886, 0.459, 18.351], [-10.08, 0.46, 18.353], [-1.702, 0.447, 18.345], [-3.795, 2.011, 18.35], [-7.98, 2.023, 18.357], [-12.19, 2.008, 18.349], [-5.886, 2.616, 19.701], [-10.078, 2.605, 19.701], [-1.702, 2.596, 19.693], [-3.798, 4.237, 19.73], [-7.978, 4.244, 19.734], [-12.186, 4.215, 19.693], [-3.799, 2.019, 21.059], [-7.978, 2.024, 21.06], [-12.186, 1.973, 21.03], [-5.888, 0.478, 21.05], [-10.07, 0.454, 21.04], [-1.708, 0.449, 21.038]]}, "structure_relaxed_in_r2scan": {"lattice_angstrom": [[0.0, 4.361, 0.0], [-12.589, 0.0, 0.0], [4.181, -1.146, 38.129]], "species": ["Sb", "Ni", "Ni", "Ni", "Sb", "Sb", "Ni", "Ni", "Ni", "Ni", "Ni", "Ni", "Ni", "Sb", "Sb", "Sb", "N", "N", "N", "N", "N", "N", "N", "N", "N", "N", "C", "C", "C", "C", "C", "C", "C", "C", "C", "C", "C", "C", "C", "C", "C", "C", "C", "C", "C", "C", "C", "C", "C", "C", "C", "C", "C", "C", "C", "C", "C", "C", "C", "C", "C", "C", "C", "C", "C", "C", "C", "C", "C", "C", "C", "C", "C", "C", "C", "C", "C", "C", "C", "C", "C", "C", "C", "C", "C", "C", "C", "C", "C", "C", "C", "C", "C", "C", "C", "C", "C", "C", "C", "C", "C", "C", "C", "C", "C", "C", "C", "C", "C", "C", "C", "C", "C", "C", "C", "C", "C", "C", "C", "C", "C", "C", "C", "C", "C", "C", "C", "C", "C", "C", "C", "C", "C", "C", "C", "C", "C", "C", "C", "C", "C", "C", "C", "C", "C", "C", "C", "C", "C", "C", "C", "C", "C", "C", "C", "C", "C", "C", "C", "C", "C", "C", "C", "C", "C", "C", "C", "C", "C", "C", "C", "C", "C", "C", "C", "C", "C", "C", "C", "C", "C", "C", "C", "C", "C", "C", "N", "N", "N", "N", "N", "N", "N", "N", "N", "N", "Sb", "Sb", "Sb", "Ni", "Ni", "Ni", "Ni", "Ni", "Ni", "Ni", "Sb", "Sb", "Ni", "Ni", "Ni", "Sb", "Ni", "Ni", "Ni", "Ni", "Ni", "Ni", "Sb", "Sb", "Sb", "Ni", "Ni", "Ni", "Ni", "Ni", "Ni", "Ni", "Ni", "Ni", "Sb", "Sb", "Sb", "Ni", "Ni", "Ni", "Ni", "Ni", "Ni", "Ni", "Ni", "Ni"], "cartesian_positions_angstrom": [[-3.769, 0.946, -15.111], [-5.863, 3.718, -15.058], [-1.676, 3.722, -15.058], [-10.064, 3.768, -15.045], [-7.97, 1.028, -15.011], [-12.16, 1.032, -15.012], [-3.768, 3.069, -13.767], [-10.066, 1.636, -13.748], [-5.884, 1.592, -13.735], [-1.655, 1.595, -13.734], [-7.942, 3.218, -13.719], [-12.186, 3.223, -13.72], [-3.769, 0.891, -12.596], [-10.064, 3.777, -12.384], [-5.818, 3.729, -12.322], [-1.719, 3.732, -12.321], [-1.256, 0.73, -8.463], [-2.515, 2.905, -8.469], [-3.776, 0.726, -8.467], [-6.292, 0.729, -8.465], [-11.33, 0.723, -8.471], [-10.072, 2.901, -8.46], [-5.037, 2.907, -8.468], [-0.0, 2.91, -8.471], [-8.812, 0.726, -8.466], [-7.556, 2.911, -8.471], [-11.329, 3.632, -7.966], [-2.518, 1.453, -7.966], [-1.259, 3.635, -7.967], [-8.815, 3.634, -7.966], [-10.073, 1.449, -7.966], [-5.033, 1.454, -7.965], [-12.584, 1.457, -7.967], [-6.296, 3.634, -7.965], [-3.776, 3.631, -7.967], [-7.554, 1.457, -7.969], [-1.26, 3.636, -6.422], [-2.515, 1.454, -6.422], [-11.332, 3.633, -6.421], [-5.035, 1.455, -6.422], [-6.294, 3.634, -6.42], [0.0, 1.455, -6.421], [-10.069, 1.454, -6.422], [-8.813, 3.636, -6.421], [-3.777, 3.633, -6.422], [-7.555, 1.454, -6.424], [-3.775, 2.179, -5.908], [-6.295, 2.18, -5.91], [-5.034, 0.001, -5.911], [-2.52, 0.001, -5.91], [-11.329, 2.179, -5.91], [-7.553, 0.001, -5.909], [-1.258, 2.182, -5.909], [-0.001, 4.362, -5.909], [-10.074, 4.361, -5.909], [-8.811, 2.183, -5.909], [-3.777, 2.182, -4.366], [-6.293, 2.182, -4.367], [-5.036, 0.001, -4.369], [-7.551, -0.001, -4.366], [-1.258, 2.18, -4.365], [-2.52, -0.0, -4.367], [-11.331, 2.181, -4.366], [-10.07, 4.362, -4.366], [-8.814, 2.181, -4.366], [-12.589, 4.362, -4.366], [-3.778, 0.728, -3.855], [-5.035, 2.909, -3.855], [-1.261, 0.726, -3.854], [-2.517, 2.907, -3.855], [-11.33, 0.727, -3.854], [-0.001, 2.909, -3.853], [-8.81, 0.726, -3.855], [-10.072, 2.909, -3.854], [-6.293, 0.728, -3.855], [-7.553, 2.906, -3.854], [-3.777, 0.727, -2.313], [-5.036, 2.907, -2.313], [-1.259, 0.727, -2.313], [-2.518, 2.907, -2.313], [-11.33, 0.727, -2.313], [0.0, 2.907, -2.313], [-8.812, 0.727, -2.313], [-10.071, 2.907, -2.313], [-6.294, 0.727, -2.313], [-7.553, 2.907, -2.313], [-2.518, 1.454, -1.799], [-3.777, 3.634, -1.799], [0.0, 1.454, -1.799], [-1.259, 3.634, -1.799], [-10.071, 1.454, -1.799], [-11.33, 3.634, -1.799], [-7.553, 1.454, -1.799], [-8.812, 3.634, -1.799], [-5.036, 1.454, -1.799], [-6.294, 3.634, -1.799], [-2.518, 1.454, -0.257], [-3.777, 3.634, -0.257], [0.0, 1.454, -0.257], [-1.259, 3.634, -0.257], [-10.071, 1.454, -0.257], [-11.33, 3.634, -0.257], [-7.553, 1.454, -0.257], [-8.812, 3.634, -0.257], [-5.036, 1.454, -0.257], [-6.294, 3.634, -0.257], [-1.259, 2.18, 0.257], [-2.518, 4.361, 0.257], [-11.33, 2.18, 0.257], [0.0, 4.361, 0.257], [-8.812, 2.18, 0.257], [-10.071, 4.361, 0.257], [-6.294, 2.18, 0.257], [-7.553, 4.361, 0.257], [-3.777, 2.18, 0.257], [-5.036, 4.361, 0.257], [-1.259, 2.18, 1.799], [-2.518, 4.361, 1.799], [-11.33, 2.18, 1.799], [0.0, 4.361, 1.799], [-8.812, 2.18, 1.799], [-10.071, 4.361, 1.799], [-6.294, 2.18, 1.799], [-7.553, 4.361, 1.799], [-3.777, 2.18, 1.799], [-5.036, 4.361, 1.799], [0.0, 2.907, 2.313], [-1.259, 0.727, 2.313], [-10.071, 2.907, 2.313], [-11.33, 0.727, 2.313], [-7.553, 2.907, 2.313], [-8.812, 0.727, 2.313], [-5.036, 2.907, 2.313], [-6.294, 0.727, 2.313], [-2.518, 2.907, 2.313], [-3.777, 0.727, 2.313], [-0.001, 2.906, 3.854], [-1.258, 0.728, 3.855], [-10.071, 2.907, 3.854], [-11.33, 0.725, 3.855], [-7.552, 2.908, 3.854], [-8.813, 0.727, 3.854], [-5.035, 2.906, 3.854], [-6.296, 0.726, 3.855], [-2.519, 2.909, 3.854], [-3.777, 0.727, 3.854], [-7.554, 1.455, 4.366], [-5.037, 1.453, 4.368], [-6.293, 3.633, 4.368], [-11.331, 3.632, 4.369], [-8.812, 3.634, 4.366], [-3.778, 3.634, 4.369], [-2.518, 1.454, 4.366], [-12.587, 1.454, 4.369], [-10.072, 1.454, 4.367], [-1.259, 3.635, 4.365], [-7.553, 1.454, 5.909], [-2.517, 1.454, 5.91], [-0.0, 1.454, 5.912], [-8.815, 3.634, 5.91], [-11.331, 3.635, 5.912], [-5.034, 1.452, 5.912], [-3.778, 3.635, 5.912], [-6.298, 3.635, 5.911], [-1.262, 3.635, 5.908], [-10.07, 1.454, 5.91], [-10.072, 4.361, 6.426], [-7.557, 4.362, 6.425], [-11.329, 2.181, 6.423], [-12.592, 4.36, 6.424], [-8.812, 2.181, 6.423], [-1.259, 2.182, 6.423], [-6.294, 2.181, 6.422], [-3.776, 2.181, 6.423], [-5.038, -0.001, 6.425], [-2.519, 0.001, 6.426], [-7.555, 4.364, 7.969], [0.0, 4.364, 7.968], [-10.076, -0.003, 7.971], [-1.257, 2.178, 7.968], [-8.81, 2.179, 7.968], [-5.031, -0.0, 7.97], [-11.332, 2.183, 7.967], [-6.295, 2.176, 7.967], [-2.524, 4.358, 7.971], [-3.78, 2.185, 7.968], [-7.551, 2.909, 8.466], [-5.041, 2.907, 8.472], [-8.817, 0.726, 8.47], [-12.59, 2.91, 8.468], [-2.516, 2.904, 8.471], [-6.292, 0.723, 8.472], [-1.263, 0.724, 8.469], [-11.33, 0.731, 8.472], [-3.777, 0.734, 8.471], [-10.07, 2.903, 8.472], [-8.025, 4.234, 12.177], [-12.136, 4.232, 12.176], [-3.786, 4.188, 12.235], [-10.08, 2.721, 12.427], [-5.906, 0.402, 13.561], [-1.666, 0.396, 13.561], [-7.969, 2.015, 13.578], [-12.192, 2.012, 13.577], [-3.784, 1.972, 13.593], [-10.081, 0.543, 13.603], [-5.881, 2.59, 14.851], [-1.689, 2.584, 14.853], [-3.786, 4.2, 14.888], [-7.987, 4.25, 14.9], [-12.174, 4.246, 14.9], [-10.081, 2.666, 14.949], [-3.786, 1.974, 16.276], [-7.967, 2.006, 16.29], [-12.192, 1.998, 16.29], [-5.886, 0.449, 16.255], [-10.077, 0.488, 16.302], [-1.688, 0.442, 16.258], [-3.789, 4.196, 17.617], [-7.972, 4.214, 17.635], [-12.185, 4.204, 17.628], [-5.873, 2.587, 17.598], [-10.076, 2.601, 17.632], [-1.702, 2.578, 17.594], [-5.878, 0.465, 18.978], [-10.073, 0.463, 18.988], [-1.699, 0.45, 18.977], [-3.79, 2.004, 18.989], [-7.97, 2.017, 18.991], [-12.185, 2.004, 18.98], [-5.88, 2.632, 20.351], [-10.073, 2.622, 20.341], [-1.698, 2.612, 20.334], [-3.796, 4.243, 20.368], [-7.966, 4.251, 20.372], [-12.182, 4.226, 20.334], [-3.783, 2.021, 21.712], [-7.98, 2.028, 21.71], [-12.18, 1.977, 21.665], [-5.882, 0.49, 21.692], [-10.065, 0.465, 21.678], [-1.703, 0.457, 21.678]]}}], "notes_on_the_results": {"notes": ["the search could add or remove atoms at the chemical potentials given, as if from a reservoir, and the interface energy includes what that gained; had the two crystals been their only source, with pure elements left over, the same cells would give 3.55 J/m², or less if those elements reacted in turn"]}, "run_times": ["structure search with the learned potential PET-MAD, 3 runs (100 to 242 atoms): 667 to 2,033 s each on 16 vCPUs (AMD EPYC).", "r²SCAN relaxation in our DFT code, 2 runs (106 to 242 atoms): 439 to 3,382 s each on 16 vCPUs (Intel Xeon).", "r²SCAN single point in our DFT code, 2 runs (106 to 242 atoms): 381 to 1,042 s each on 16 vCPUs (AMD EPYC, Intel Xeon)."]}